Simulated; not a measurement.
{"formula": "La3FeGaS7", "space_group": "P6_3", "property": "band gap", "method": {"name": "HSE06, without phonons or spin–orbit coupling", "program": "dft", "known_error": "In our tests on 44 magnetic insulators of 3d metals, HSE06 missed the measured gap, mostly an edge of absorption, by 0.7 eV on average, and was usually too wide."}, "notes": ["HSE06 can open a false gap in a magnetic chalcogenide, pnictide or intermetallic compound of V, Cr, Fe, Co or Ni that is really a metal, or make a real gap far too wide: in one of our tests three times the measured one.", "Excitations within a partly filled d shell can absorb light far below this gap.", "The remaining notes are on the crystal's structure and ground state.", "r²SCAN can choose the wrong magnetic order, or give one to a crystal that really has none."], "caution": "The crystal's structure or ground state is in some doubt; see the notes after the results.", "values": {"band_gap_eV": 2.63, "gap_type": "indirect", "valence_top_at": "M", "conduction_bottom_at": "L", "least_direct_gap_eV": 2.93, "least_direct_gap_at": "M"}, "structure": {"cell": {"a": 10.194, "c": 6.095}, "sites": [["La", "6c", 0.1426, 0.3738, 0], ["Fe", "2a", 0, 0, 0.207], ["Ga", "2b", "1/3", "2/3", 0.5801], ["S", "2b", "1/3", "2/3", 0.2133], ["S", "6c", 0.0886, 0.2287, 0.451], ["S", "6c", 0.0983, 0.5791, 0.7264]], "relaxed_in": "r²SCAN", "starting_structure": "a measured one from the Crystallography Open Database"}, "ground_state": {"method": "r²SCAN", "program": "dft", "energy_above_hull_meV_per_atom": 0, "band_gap_eV": 0.78, "magnetic_order": "antiferromagnetic", "kind_of_order_is_decided_in_this_method": false}, "notes_on_the_results": {"notes": ["The remaining notes are on the crystal's structure and ground state.", "The magnetic order is undecided, since the states that were compared may fill their orbitals differently.", "A distortion to a lower symmetry strains the crystal by up to 0.6% and shifts atoms by up to 0.04 Å, which is averaged out in the structure that is given."]}, "run_times": {"this_property": ["HSE06 single point with band energies (24 atoms, 12 k-points, bands at 1 k-point, spin-polarised): 2.5 min on 16 vCPUs (AMD EPYC)."]}}